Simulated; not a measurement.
{"formula": "Tl2ReBr2Cl4", "space_group": "I4/mmm", "property": "orbital make-up of the electronic states", "method": {"name": "r²SCAN+rVV10, with Löwdin's projections of the states", "program": "our DFT code", "known_error": "In our tests on 61 crystals, our DFT code and VASP agreed within 0.05 eV on a centre and 1 point on a share nine times in ten, but another choice of orbitals often changes a share by 10 to 60% of itself, and typically moves a centre by 0.1 eV, or by 0.3 for an early metal's d and 0.7 for a metal's p."}, "notes": ["Our DFT code projects the states on free atoms' orbitals, made orthogonal by Löwdin's method, and our own script averages over energy, so counts and shares are approximate.", "A shell's centre is the mean energy of the middle 80% of its filled states, over all its element's atoms, and its marks are the means around their 10% and 90% points. Its count includes its share of the bonds, so a formally empty shell has one too.", "The shares of the highest filled and the lowest empty state are means over any states that are degenerate with them. Those within 0.3 eV can differ, since a flatter band nearby can outweigh that state.", "The rest of the states lies in shells that aren't named, such as most elements' outer s, or in no orbital, as between the atoms. Most metals' empty p shells aren't projected on, so their neighbours' counts and shares take in part of that weight.", "These states are calculated without spin–orbit coupling, which would split Br 4p, Re 5d and Tl 6p.", "The remaining notes are on the crystal's structure and ground state.", "Without a U, the gap in r²SCAN+rVV10 of a compound with moments on an open d shell can be several times too narrow.", "With spin–orbit coupling a gap in r²SCAN+rVV10 is usually too narrow, so it needn't be nearer the real one than the gap without.", "The magnetic orders were compared without spin–orbit coupling, which is strong on Re, and can change which is lowest.", "r²SCAN+rVV10 can choose the wrong magnetic order, or give one to a crystal that really has none."], "values": {"filled_shells": {"Tl 6s": {"electrons_per_atom": 2.0, "centre_eV": -3.87, "lower_mark_eV": -5.4, "upper_mark_eV": -1.5}, "Tl 6p": {"electrons_per_atom": 0.7, "centre_eV": null, "lower_mark_eV": null, "upper_mark_eV": -1.2}, "Re 5d": {"electrons_per_atom": 5.0, "centre_eV": -3.05, "lower_mark_eV": -5.1, "upper_mark_eV": -0.2}, "Br 4p": {"electrons_per_atom": 5.3, "centre_eV": -2.49, "lower_mark_eV": -4.8, "upper_mark_eV": -1.1}, "Cl 3p": {"electrons_per_atom": 5.4, "centre_eV": -2.98, "lower_mark_eV": -5.1, "upper_mark_eV": -1.4}}, "shares_within_0.3_eV_of_the_valence_band_top_percent": {"Re 5d": 50, "Cl 3p": 28, "Br 4p": 16, "Tl 6s": 3, "Tl 6p": 3, "the rest": 1}, "shares_within_0.3_eV_of_the_conduction_band_bottom_percent": {"Re 5d": 75, "Cl 3p": 12, "Br 4p": 6, "Tl 6p": 4, "the rest": 2}, "shares_of_the_highest_filled_state_percent": {"Re 5d": 55, "Cl 3p": 44, "Tl 6p": 1, "the rest": 1}, "shares_of_the_lowest_empty_state_percent": {"Re 5d": 77, "Cl 3p": 12, "Tl 6p": 8, "the rest": 3}}, "structure": {"cell": {"a": 6.962, "c": 10.051}, "sites": [["Tl", "4d", 0, 0.5, 0.25], ["Re", "2a", 0, 0, 0], ["Br", "4e", 0, 0, 0.2498], ["Cl", "8h", 0.2391, 0.2391, 0]], "relaxed_in": "r²SCAN+rVV10", "starting_structure": "a calculated one from the Alexandria database"}, "ground_state": {"method": "r²SCAN+rVV10", "program": "our DFT code", "energy_above_hull_meV_per_atom": 1, "magnetic_order": "antiferromagnetic"}, "notes_on_the_results": {"notes": ["Part of Tl 6p lies far down, among the s bands, which pull its lower mark down to −15.4 eV, and can pull its centre too, which comes out at −5.69 eV, so neither is given as a value.", "Energies are from the valence-band top, and states are counted down to −12 eV, or −17 for Tl 6s, Tl 6p, Br 4p and Cl 3p. A shell may have gaps between its marks, so its centre is a mean and needn't be a level. Weight in a distant band can pull a mark far out, and the centre too.", "The remaining notes are on the crystal's structure and ground state.", "The crystal's relaxation began in space group C2/m with 9 atoms in the primitive cell, and ended within 0.03 Å of the higher symmetry of space group I4/mmm."]}, "run_times": {"this_property": ["Our DFT code, r²SCAN+rVV10 single point with density of states (18 atoms, 48 k-points, 384-point k-mesh for the density of states, spin-polarised): 34 s on 16 vCPUs (AMD EPYC)."]}}